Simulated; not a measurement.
{"formula": "Ba2SrCu3O6", "space_group": "P4/mmm", "property": "plasma frequency and Fermi velocity", "method": {"name": "r²SCAN+U (U = 3 eV on Cu)", "program": "The DFT code and BoltzTraP2 26.3.1", "known_error": "In our tests on 28 metals, its plasma frequencies missed the measured ones by 13% in the median and were mostly too high, most of all in the magnets Fe and FeSn, at 1.7 and 2.6 times the measured."}, "notes": ["BoltzTraP2 interpolated the bands from 918 irreducible k-points. The sums over the Fermi surface are at 300 K, without spin–orbit coupling. The plasma frequency is Drude's, unscreened. All electrons are taken to have one mean free path λ, which isn't calculated. Correlations that make electrons heavier are left out.", "These figures depend on the U, and this method can leave a real Mott insulator metallic.", "These are the figures of the magnetic order that is given, and can change much with that order.", "The remaining notes are on the crystal's structure and ground state.", "r²SCAN+U can choose the wrong magnetic order, or give one to a crystal that really has none."], "caution": "Some of these results are doubtful; see the notes after them.", "structure": {"cell": {"a": 3.879, "c": 12.301}, "sites": [["Ba", "2g", 0, 0, 0.2999], ["Sr", "1a", 0, 0, 0], ["Cu", "1d", 0.5, 0.5, 0.5], ["Cu", "2h", 0.5, 0.5, 0.1437], ["O", "2h", 0.5, 0.5, 0.3564], ["O", "4i", 0, 0.5, 0.1393]], "relaxed_in": "r²SCAN+U (U = 3 eV on Cu)", "starting_structure": "a calculated one, made by putting other elements into a structure from the Materials Project or the Crystallography Open Database and relaxing it with the learned potential PET-OMat"}, "values": {"plasma_frequency_eV": 1.95, "rms_fermi_velocity_1e5_m_per_s": 2.39, "resistivity_times_mean_free_path_1e-16_ohm_m2": 35.6, "lowest_plasma_frequency_eV": 0.11, "highest_plasma_frequency_eV": 2.38, "resistivity_times_mean_free_path_along_best_axis_1e-16_ohm_m2": 23.8, "resistivity_times_mean_free_path_along_worst_axis_1e-16_ohm_m2": null}, "ground_state": {"method": "r²SCAN+U", "program": "dft", "energy_above_hull_meV_per_atom": 52, "magnetic_order": "antiferromagnetic"}, "notes_on_the_results": {"notes": ["The plasma frequency is 2.38 eV in the ab plane and 0.11 along c, with a root mean square of 1.95. On their own k-mesh, these sums have 0.39 states per eV and atom at the Fermi level.", "The resistivity times λ is 23.8 × 10⁻¹⁶ Ω m² in the ab plane and 9500 along c, with a harmonic mean of 35.6. A product of over 999 isn't given as a value, since it is only rough, and the k-mesh's noise can make it far too low.", "A plasma frequency under 0.2 eV may be mostly the k-mesh's noise.", "The remaining notes are on the crystal's structure and ground state.", "The ground state's Fermi level lies about 0.4 eV below a gap of about 0.6 eV, with 2 holes between them for every 24 atoms.", "The crystal comes out as a metal with its U, which suits insulators: a U favours moments, and an order of charges or orbitals that would open a gap can be missed."]}, "run_times": {"this_property": ["r²SCAN+U single point with band energies, 12 runs (24 atoms, 243 k-points, spin-polarised): from 29 s (bands at 30 k-points) to 3.1 min (bands at 320 k-points) on 16 vCPUs (AMD EPYC), summing to 19 min.", "BoltzTraP2, band interpolation and Boltzmann transport, 5 runs (24 atoms, 12 bands): from 3 s (30 irreducible k-points) to 10 s (918 irreducible k-points) on 4 vCPUs (Intel Xeon), summing to 24 s.", "Together these used 5.2 vCPU-hours."]}}